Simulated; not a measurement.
{"title": "Ge₂H₆(g) → Ge₂H₅* + H*, at two bonded surface atoms (bare Ge and bare Ge) on otherwise H-covered Ge(110)", "sort": "dissociative adsorption", "process": "epitaxy on Ge from the vapour, or its doping, pretreatment or contamination", "equation": "Ge₂H₆(g) → Ge₂H₅* + H*", "surface": "H-covered Ge(110): unreconstructed. Each dangling bond bears H, except at the reacting site. The site is two bonded surface atoms (Ge and Ge), which are bare. What it costs to uncover a site isn't counted. In the equation, * marks a group on the surface.", "molecules": ["digermane"], "series": [{"series": "dissociative adsorption, as the reaction changes (crystal: Ge; face: (110); cover of the other sites: H; at two bonded surface atoms (bare Ge and bare Ge))", "what_changes": "the reaction", "here": "Ge₂H₆(g) → Ge₂H₅* + H*"}, {"series": "dissociative adsorption, as the crystal changes (reaction: Ge₂H₆(g) → Ge₂H₅* + H*; face: (110); cover of the other sites: H; site: two bonded surface atoms)", "what_changes": "the crystal", "here": "Ge, at two bonded surface atoms (bare Ge and bare Ge)"}, {"series": "dissociative adsorption, as the face changes (reaction: Ge₂H₆(g) → Ge₂H₅* + H*; crystal: Ge; cover of the other sites: H)", "what_changes": "the face", "here": "(110), at two bonded surface atoms (bare Ge and bare Ge)"}], "method": {"slab": "The slab has 5 atomic layers, and was built at the bulk's r²SCAN+rVV10 lattice constants. Its lowest layer is held, as is the underside's ending of H. The top's reconstruction and cover were chosen, and weren't tested against others. For this record DFT relaxed all but the 24 held atoms of the slab's 82 (Ge₆₀H₂₂), in a periodic cell of 12.00 by 11.31 Å at 90° (1.36 nm²) that is 27.5 Å high.", "dft": "Plane-wave PAW DFT in our DFT code, with a cutoff of 510 eV (around which the plane waves fade out), a 2×2 mesh of k-points shifted from Γ by 0.5 and 0.5 of a step, Gaussian smearing of 0.02 eV and a dipole correction. Each gas is one molecule in a box, at the same cutoff. Structures were converged on r²SCAN+rVV10's own forces, to 0.03 eV/Å unless a doubt says otherwise, by our optimiser, in which a learned potential only chooses the next point. Each energy is then a single point with a search for lower electronic states, magnetic ones included. The values in HSE06-D3(BJ), rev-vdW-DF2 and RPBE are such single points on r²SCAN+rVV10's structures, and not those methods' own minima or saddles. RPBE has no dispersion term, so can put a state that dispersion binds, as it does a large adsorbed molecule, far too high.", "search": "Paths were searched with the potential PET-MAD (PET-MAD-S 1.6, learned from r²SCAN without spin), with D3(BJ) added. From 2 choices of reacting atoms it relaxed 112 poses with the bonds half made, tried to climb from 19 of them to saddles, and drove the bonds from 10 other starts, and found 5 paths, repeats included. 4 of the lowest paths were then tried in DFT. The record gives one that runs downhill from the gas if there is one, and otherwise the lowest, preferring those without side reactions. Each saddle has a negative curvature in DFT, and was followed down on both sides. A lower path, or another reaction altogether, may exist. Any barrier between the gas and the path's start wasn't searched for in DFT.", "clusters": "A value “on a cluster” is the slab's in HSE06-D3(BJ), plus the named method's less HSE06-D3(BJ)'s on H18Ge8, which is cut from each structure around the reacting atoms, with H on its 10 cut bonds. A gas is its own cluster. Those runs are our DFT code's, all-electron and scalar-relativistic, with the functionals in x2c-TZVPPall with added diffuse functions, and with no counterpoise correction. Whatever the cluster leaves out, such as most of a molecule's binding by dispersion, stays the hybrid's. As a test of the cut, the change from r²SCAN+rVV10 to HSE06-D3(BJ) in the barrier differs by 0.02 eV between cluster and slab, or 2% of that value.", "zero_point_terms": "They are harmonic, from the vibrations of 16 atoms at and around the reacting bonds, with all the others held. Each is for r²SCAN+rVV10's own states, and needn't suit a method whose value is between others.", "warnings": "The optimiser's points go through the program's interface for dynamics, which can warn of a trajectory's energy whenever the search jumps to an unrelated structure. A real change of electronic state at a given structure shows against its single point, and is then listed as a doubt."}, "known_errors": ["This sort of step missed our check against measurements. Against 3 measured activation energies of hydrides' and HCl's sticking on Si(001) and Ge(001), with zero-point terms added and the lowest of our mechanisms for each, r²SCAN+rVV10 was off by 0.33 eV on average (98% of their mean size), and too low in each. On the same structures the error was 0.26 eV (77%) in HSE06-D3(BJ), 0.21 eV (62%) in rev-vdW-DF2, 0.19 eV (57%) in RPBE. An apparent activation energy of sticking is only a rough measure of the saddle's energy from the gas.", "In 94 random steps of this kind, a second search with two to four times the tries found a path more than 0.1 eV lower, or one with no barrier, in 6, where barriers averaged 1.0 eV. Six slower ones hadn't ended, and neither search can find a mechanism that wasn't among its routes.", "On our structures, mostly of non-metals, VASP's single points repeated 133 of r²SCAN+rVV10's barriers to 0.008 eV on average (1% of their mean size), and 159 reaction energies to 0.012 eV (1%). A finer k-mesh moved such values by under 0.01 eV on average (under 1%), and by 0.17 eV at most.", "Energies are electronic ones, extrapolated to no smearing, with no zero-point, thermal or entropy terms and no spin–orbit coupling. They hold for this slab and coverage, and the slab's size wasn't varied for this case."], "reacting_bonds": {"site_and_mechanism": "Ge₂H₅ goes to a surface Ge atom and H to the other", "bonds_to_form": ["Ge84–Ge8", "H85–Ge4"], "bonds_to_break": ["Ge84–H85"]}, "outcome": "One saddle was found on the path.", "values": [{"quantity": "barrier", "definition": "The energy of the saddle less that of the path's start.", "eV": {"r²SCAN+rVV10": 0.7, "HSE06-D3(BJ)": 0.74, "rev-vdW-DF2": 0.77, "RPBE": 0.76, "ωB97M-V on a cluster": 0.86}, "agreement": "The slab's 3 methods with dispersion span 0.07 eV, or 10% of r²SCAN+rVV10's value.", "zero_point_term_to_add_eV": {"r²SCAN+rVV10": -0.03}}, {"quantity": "saddle's energy from the gas", "definition": "The energy of the saddle less that of the reactants apart. It's negative where the saddle lies below the gas's level.", "eV": {"r²SCAN+rVV10": 0.25, "HSE06-D3(BJ)": 0.12, "rev-vdW-DF2": 0.4, "RPBE": 0.97, "ωB97M-V on a cluster": 0.33}, "agreement": "The slab's 3 methods with dispersion agree on the sign, and span 0.28 eV, or 112% of r²SCAN+rVV10's value. RPBE, without dispersion, has the same sign as r²SCAN+rVV10.", "zero_point_term_to_add_eV": {"r²SCAN+rVV10": -0.03}}, {"quantity": "reverse barrier", "definition": "The energy of the saddle less that of the path's end.", "eV": {"r²SCAN+rVV10": 2.08, "HSE06-D3(BJ)": 2.14, "rev-vdW-DF2": 1.82, "RPBE": 1.79, "ωB97M-V on a cluster": 2.3}, "agreement": "The slab's 3 methods with dispersion span 0.32 eV, or 15% of r²SCAN+rVV10's value.", "zero_point_term_to_add_eV": {"r²SCAN+rVV10": -0.07}}, {"quantity": "largest rise", "definition": "Each method's own largest rise from one state to a later one, between the reactants and the products, among the states that it calculated. In r²SCAN+rVV10 it's from the path's start to the saddle.", "eV": {"r²SCAN+rVV10": 0.7, "HSE06-D3(BJ)": 0.74, "rev-vdW-DF2": 0.77, "RPBE": 0.97, "ωB97M-V on a cluster": 0.86}, "agreement": "The slab's 3 methods with dispersion span 0.07 eV, or 10% of r²SCAN+rVV10's value.", "zero_point_term_to_add_eV": {"r²SCAN+rVV10": -0.03}}, {"quantity": "adsorption energy", "definition": "The energy of the path's start less that of the reactants apart. It's negative where the gas binds, before it reacts. Only places near the reacting sites were searched.", "eV": {"r²SCAN+rVV10": -0.45, "HSE06-D3(BJ)": -0.62, "rev-vdW-DF2": -0.38, "RPBE": 0.21, "ωB97M-V on a cluster": -0.53}, "agreement": "The slab's 3 methods with dispersion agree on the sign, and span 0.24 eV, or 53% of r²SCAN+rVV10's value. RPBE, without dispersion, has the opposite sign to r²SCAN+rVV10.", "zero_point_term_to_add_eV": {"r²SCAN+rVV10": 0.0}}, {"quantity": "reaction energy", "definition": "The energy of the path's end less that of the reactants apart. It's negative where the step releases energy. The product is the minimum in which this path ends, and may not be the lowest.", "eV": {"r²SCAN+rVV10": -1.83, "HSE06-D3(BJ)": -2.02, "rev-vdW-DF2": -1.42, "RPBE": -0.82, "ωB97M-V on a cluster": -1.97}, "agreement": "The slab's 3 methods with dispersion agree on the sign, and span 0.60 eV, or 33% of r²SCAN+rVV10's value. RPBE, without dispersion, has the same sign as r²SCAN+rVV10.", "zero_point_term_to_add_eV": {"r²SCAN+rVV10": 0.04}}, {"quantity": "reaction energy to the lowest product found", "definition": "The same equation's energy, to the lowest product of a separate search over sites and conformers, which a learned potential proposed and DFT relaxed. No path to that product was calculated. This case's series take this value. Its route or site, before it relaxed: Ge₂H₅ goes to a surface Ge atom and H to the other. In it Ge4 is bonded to Ge84, Ge7, Ge8 and Ge16; Ge8 is bonded to H85, Ge20, Ge5 and Ge4; Ge84 is bonded to H86, H87, Ge83 and Ge4; H85 is bonded to Ge8.", "eV": {"r²SCAN+rVV10": -1.91, "HSE06-D3(BJ)": -2.1, "rev-vdW-DF2": -1.5, "RPBE": -0.9}, "agreement": "The slab's 3 methods with dispersion agree on the sign, and span 0.60 eV, or 31% of r²SCAN+rVV10's value. RPBE, without dispersion, has the same sign as r²SCAN+rVV10."}], "rate_constants": {"about": "log₁₀ of rates in s⁻¹ over one saddle at one site, by harmonic transition-state theory. Each takes its method's energies, and r²SCAN+rVV10's quantum vibrations of the atoms that the zero-point terms cover, with those under 50 cm⁻¹ raised to that. The spread is that of the methods with dispersion. It isn't the whole error, since tunnelling, other paths, anharmonic motion and the other atoms' entropy are left out. None is given where a barrier is too low for the theory, or from a molecule that the method binds by under 3kT. They haven't been checked against measurements, and aren't rates of growth or etching.", "tables": [{"of": "From the gas over the saddle. It's for a free site and an ideal gas at 1 Torr, and holds while adsorbed molecules mostly desorb again. None is given where they would mostly fill the site.", "rates": [{"celsius": 300, "log10_per_second": {"r²SCAN+rVV10": -1.2, "HSE06-D3(BJ)": -0.1, "rev-vdW-DF2": -2.5, "RPBE": -7.6, "ωB97M-V on a cluster": -1.9}, "spread_in_decades": 2.4}, {"celsius": 400, "log10_per_second": {"r²SCAN+rVV10": -0.8, "HSE06-D3(BJ)": 0.2, "rev-vdW-DF2": -1.9, "RPBE": -6.2, "ωB97M-V on a cluster": -1.4}, "spread_in_decades": 2.1}, {"celsius": 500, "log10_per_second": {"r²SCAN+rVV10": -0.5, "HSE06-D3(BJ)": 0.3, "rev-vdW-DF2": -1.4, "RPBE": -5.2, "ωB97M-V on a cluster": -1.0}, "spread_in_decades": 1.7}]}, {"of": "From the path's start over the saddle. The molecule can desorb instead, so this doesn't rank gases by how readily they react.", "rates": [{"celsius": 300, "log10_per_second": {"r²SCAN+rVV10": 6.2, "HSE06-D3(BJ)": 5.9, "rev-vdW-DF2": 5.6, "RPBE": null, "ωB97M-V on a cluster": 4.8}, "spread_in_decades": 1.4}, {"celsius": 400, "log10_per_second": {"r²SCAN+rVV10": 7.1, "HSE06-D3(BJ)": 6.8, "rev-vdW-DF2": 6.6, "RPBE": null, "ωB97M-V on a cluster": 5.9}, "spread_in_decades": 1.2}, {"celsius": 500, "log10_per_second": {"r²SCAN+rVV10": 7.8, "HSE06-D3(BJ)": 7.5, "rev-vdW-DF2": 7.3, "RPBE": null, "ωB97M-V on a cluster": 6.7}, "spread_in_decades": 1.1}]}, {"of": "Backwards from the path's end over the saddle.", "rates": [{"celsius": 300, "log10_per_second": {"r²SCAN+rVV10": -4.6, "HSE06-D3(BJ)": -5.1, "rev-vdW-DF2": -2.3, "RPBE": -2.0, "ωB97M-V on a cluster": -6.5}, "spread_in_decades": 4.2}, {"celsius": 400, "log10_per_second": {"r²SCAN+rVV10": -1.9, "HSE06-D3(BJ)": -2.4, "rev-vdW-DF2": 0.1, "RPBE": 0.3, "ωB97M-V on a cluster": -3.5}, "spread_in_decades": 3.6}, {"celsius": 500, "log10_per_second": {"r²SCAN+rVV10": 0.1, "HSE06-D3(BJ)": -0.3, "rev-vdW-DF2": 1.8, "RPBE": 2.0, "ωB97M-V on a cluster": -1.3}, "spread_in_decades": 3.1}]}]}, "notes": ["HSE06-D3(BJ)'s values, and those on a cluster that build on them, are less sure, since the program warned of the path's start (dispersion reference change)."], "states": {"about": "All of these are r²SCAN+rVV10's, unless a key names another method. An atom's number is its place in the cell, and a bonded neighbour is any atom within about 1.3 times the sum of the covalent radii, which at a saddle can be a mere contact. Energies count from the surface before the step, with any arriving gas far away. An imaginary wavenumber is from DFT's curvature along a direction that the optimiser's model gave, so its size is a lower limit. Stiff vibrations are the harmonic ones above 1300 cm⁻¹, of the atoms around the reacting bonds alone. Bader's charges are left out where their basins were doubtful, and on a slab with covalent bonds between like atoms, where their signs can mislead. Löwdin's are on another scale, and are too positive by the electrons that their orbitals miss, as their mean shows. A slab's gap and edges are those of the whole thin slab at its k-points, surface states and underside included, so they aren't the material's own. Those points omit Γ, so they can overstate even the slab's gap, and serve only to compare states. Where a molecule has no bound empty level, its LUMO is a state of its box. The dipole is the whole cell's, and is positive where its positive end is on top.", "in_order": [{"state": "the surface before the step", "is": "a minimum", "stiff_vibrations_per_cm": [2015, 2043], "bonded_neighbours_Å": {"Ge4": "Ge8 2.43, Ge7 2.43, Ge16 2.43", "Ge8": "Ge4 2.43, Ge5 2.50, Ge20 2.57"}, "loewdin_charges_e": {"Ge4": 0.18, "Ge8": -0.08, "mean of all atoms": 0.03}, "gap_eV": {"r²SCAN+rVV10": 0.98, "HSE06-D3(BJ)": 1.33}, "band_edges_from_the_vacuum_eV": {"r²SCAN+rVV10": {"highest_filled": -5.0, "lowest_empty": -4.02}, "HSE06-D3(BJ)": {"highest_filled": -5.14, "lowest_empty": -3.81}}, "dipole_e_Å": -0.06}, {"state": "the arriving gas", "is": "a molecule of Ge₂H₆", "lengths_Å": {"Ge84–H85": 1.52}, "stiff_vibrations_per_cm": [2136, 2141, 2145, 2146, 2155, 2156], "bonded_neighbours_Å": {"Ge84": "H86 1.52, H87 1.52, H85 1.52, Ge83 2.40", "H85": "Ge84 1.52"}, "loewdin_charges_e": {"Ge84": 0.28, "H85": -0.04, "mean of all atoms": 0.04}, "homo_lumo_gap_eV": {"r²SCAN+rVV10": 6.99, "HSE06-D3(BJ)": 7.16}}, {"state": "the path's start", "is": "a minimum", "energy_eV": -0.45, "lengths_Å": {"Ge84–Ge8": 4.36, "H85–Ge4": 1.99, "Ge84–H85": 1.58}, "stiff_vibrations_per_cm": [1792, 1998, 2029, 2128, 2135, 2151, 2162, 2176], "bonded_neighbours_Å": {"Ge4": "Ge16 2.45, Ge7 2.45, Ge8 2.46", "Ge8": "Ge4 2.46, Ge5 2.50, Ge20 2.53", "Ge84": "H87 1.52, H86 1.52, H85 1.58, Ge83 2.40", "H85": "Ge84 1.58"}, "loewdin_charges_e": {"Ge4": 0.19, "Ge8": -0.14, "Ge84": 0.33, "H85": -0.06, "mean of all atoms": 0.03}, "gap_eV": {"r²SCAN+rVV10": 1.24, "HSE06-D3(BJ)": 1.61}, "dipole_e_Å": 0.27}, {"state": "the saddle", "is": "a saddle", "energy_eV": 0.25, "lengths_Å": {"Ge84–Ge8": 3.04, "H85–Ge4": 1.68, "Ge84–H85": 1.83}, "angles_deg": {"H85–Ge84–Ge8": 69, "Ge84–H85–Ge4": 123}, "imaginary_wavenumber_per_cm": 269, "stiff_vibrations_per_cm": [1479, 2002, 2036, 2041, 2080, 2140, 2154, 2174], "bonded_neighbours_Å": {"Ge4": "H85 1.68, Ge8 2.44, Ge16 2.44, Ge7 2.45", "Ge8": "Ge4 2.44, Ge20 2.46, Ge5 2.47, Ge84 3.04", "Ge84": "H87 1.52, H86 1.54, H85 1.83, Ge83 2.42, Ge8 3.04", "H85": "Ge4 1.68, Ge84 1.83"}, "loewdin_charges_e": {"Ge4": 0.16, "Ge8": -0.17, "Ge84": 0.37, "H85": -0.05, "mean of all atoms": 0.03}, "gap_eV": {"r²SCAN+rVV10": 0.88, "HSE06-D3(BJ)": 1.26}, "dipole_e_Å": 0.26}, {"state": "the path's end", "is": "a minimum", "energy_eV": -1.83, "lengths_Å": {"Ge84–Ge8": 2.44, "H85–Ge4": 1.54, "Ge84–H85": 3.72}, "stiff_vibrations_per_cm": [2033, 2037, 2045, 2071, 2095, 2117, 2141, 2153], "bonded_neighbours_Å": {"Ge4": "H85 1.54, Ge16 2.43, Ge7 2.44, Ge8 2.44", "Ge8": "Ge5 2.44, Ge84 2.44, Ge4 2.44, Ge20 2.45", "Ge84": "H87 1.53, H86 1.54, Ge83 2.41, Ge8 2.44", "H85": "Ge4 1.54"}, "loewdin_charges_e": {"Ge4": 0.09, "Ge8": 0.02, "Ge84": 0.15, "H85": -0.03, "mean of all atoms": 0.03}, "gap_eV": {"r²SCAN+rVV10": 2.1, "HSE06-D3(BJ)": 2.46}, "dipole_e_Å": -0.01}]}, "structures": {"about": "Positions in Å of the reacting groups and the atoms that hold them, with the vacuum along +z. The slab is periodic in its plane, so two bonded atoms may be printed a cell apart. The minima and saddles are r²SCAN+rVV10's.", "the path's start": "Ge4 2.20 4.55 14.90; Ge5 5.91 4.33 15.20; Ge7 0.02 5.64 15.16; Ge8 4.07 5.96 15.62; Ge16 2.02 2.81 13.19; Ge20 3.97 7.00 13.32; Ge83 3.01 4.68 19.13; Ge84 1.72 3.08 17.89; H85 2.09 3.19 16.36; H86 2.02 1.63 18.24; H87 0.22 3.34 17.94; H88 2.87 4.30 20.60; H89 4.47 4.60 18.72; H90 2.47 6.08 18.91", "the saddle": "Ge4 2.10 4.43 14.98; Ge5 5.90 4.30 15.17; Ge7 -0.02 5.64 15.17; Ge8 4.02 5.87 15.43; Ge16 1.98 2.76 13.21; Ge20 4.03 7.09 13.29; Ge83 4.82 5.70 18.92; Ge84 2.83 4.70 17.98; H85 2.29 3.75 16.51; H86 2.58 3.33 18.64; H87 1.57 5.56 18.11; H88 4.88 5.42 20.43; H89 6.06 5.15 18.25; H90 4.69 7.20 18.66", "the path's end": "Ge4 2.01 4.24 15.17; Ge5 5.99 4.25 15.19; Ge7 0.01 5.63 15.19; Ge8 4.00 5.66 15.25; Ge16 1.99 2.81 13.20; Ge20 4.00 7.09 13.26; Ge83 5.12 7.97 18.78; Ge84 3.72 6.45 17.55; H85 2.01 3.35 16.42; H86 3.81 5.11 18.29; H87 2.27 6.91 17.70; H88 4.90 7.65 20.26; H89 6.60 7.79 18.46; H90 4.73 9.42 18.54"}, "run_times": ["relaxations with the learned potential PET-MAD and D3(BJ) (82 atoms): 18 s on 8 vCPUs (Intel Xeon).", "search for the step's paths with the learned potential PET-MAD and D3(BJ) (90 atoms): 1,634 s on 16 vCPUs (AMD EPYC).", "r²SCAN+rVV10 relaxation in our DFT code, with the learned potential PET-MAD choosing the steps, 7 runs (82 to 90 atoms): 61 to 185 s each on 16 vCPUs (AMD EPYC).", "r²SCAN+rVV10 single point in our DFT code, with a search for lower electronic states, 10 runs (82 to 90 atoms): 131 to 293 s each on 16 vCPUs (AMD EPYC, Intel Xeon).", "r²SCAN+rVV10 relaxation of a molecule in our DFT code, with the learned potential PET-MAD choosing the steps (8 atoms): 21 s on 8 vCPUs (AMD EPYC).", "r²SCAN+rVV10 single point of a molecule in our DFT code, with a search for lower electronic states (8 atoms): 20 s on 8 vCPUs (AMD EPYC).", "r²SCAN+rVV10 search for saddles and their ends in our DFT code, with the learned potential PET-MAD choosing the steps (90 atoms): 1,892 s on 16 vCPUs (Intel Xeon).", "search for the lowest product with the learned potential PET-MAD and D3(BJ) (90 atoms): 251 s on 16 vCPUs (AMD EPYC).", "rev-vdW-DF2 single point in our DFT code, with a search for lower electronic states, 2 runs (82 to 90 atoms): 120 to 182 s each on 16 vCPUs (AMD EPYC).", "RPBE single point in our DFT code, with a search for lower electronic states, 2 runs (82 to 90 atoms): 160 to 217 s each on 16 vCPUs (AMD EPYC, Intel Xeon).", "HSE06-D3(BJ) single point in our DFT code, with a search for lower electronic states (90 atoms): 761 s on 16 vCPUs (AMD EPYC).", "ωB97M-V single point in our DFT code, with a search for lower electronic states (90 atoms): 5,315 s on 16 vCPUs (AMD EPYC 9755).", "rev-vdW-DF2 single point of a molecule in our DFT code, with a search for lower electronic states (8 atoms): 14 s on 8 vCPUs (AMD EPYC).", "RPBE single point of a molecule in our DFT code, with a search for lower electronic states (8 atoms): 6 s on 8 vCPUs (AMD EPYC).", "HSE06-D3(BJ) single point of a molecule in our DFT code, with a search for lower electronic states (8 atoms): 18 s on 8 vCPUs (AMD EPYC).", "HSE06-D3(BJ) single point in our DFT code, with a search for lower electronic states (82 atoms): 23 s on one H200.", "rev-vdW-DF2 single points on 3 structures in our DFT code, with a search for lower electronic states (90 atoms): 377 s on 16 vCPUs (AMD EPYC).", "RPBE single points on 3 structures in our DFT code, with a search for lower electronic states (90 atoms): 517 s on 16 vCPUs (Intel Xeon).", "HSE06-D3(BJ) single points on 3 structures in our DFT code, with a search for lower electronic states (90 atoms): 77 s on one H100.", "r²SCAN+rVV10 force constants by finite differences in our DFT code, 4 runs (82 to 90 atoms): 974 to 3,225 s each on 16 vCPUs (AMD EPYC, Intel Xeon).", "r²SCAN+rVV10 force constants by finite differences in our DFT code (8 atoms): 106 s on 8 vCPUs (AMD EPYC).", "single points of a molecule or a capped cluster in HSE06-D3(BJ), ωB97M-V, r²SCAN+rVV10, in a triple-zeta basis, in our DFT code, 5 runs (8 to 26 atoms): 7 to 144 s each on 8 vCPUs (AMD EPYC, Intel Xeon)."]}